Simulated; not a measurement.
{"formula": "CsSrVI6", "space_group": "C2", "property": "orbital make-up of the electronic states", "method": {"name": "r²SCAN+U+rVV10 (U = 1 eV on V), with Löwdin's projections of the states", "program": "our DFT code", "known_error": "In our tests on eleven compounds of Cr to Ni, VASP's U, which acts on other orbitals than our DFT code's, gave the d states 1 to 9 points more of the valence edge, in one made the lowest empty state another band's, and moved the d states' centre up by up to 0.4 eV and the anion's p down by up to 0.6 in the five where those were compared, while another choice of orbitals often changes a share by 10 to 60% of itself."}, "notes": ["Our DFT code projects the states on free atoms' orbitals, made orthogonal by Löwdin's method, and our own script averages over energy, so counts and shares are approximate.", "A shell's centre is the mean energy of the middle 80% of its filled states, over all its element's atoms, and its marks are the means around their 10% and 90% points. Its count includes its share of the bonds, so a formally empty shell has one too.", "Energies are from the valence-band top, and states are counted down to −17 eV. A shell may have gaps between its marks, so its centre is a mean and needn't be a level. Weight in a distant band can pull a mark far out, and the centre too.", "The U lowers the filled states of the shell that it acts on and raises the empty ones, so these figures depend on its size.", "The shares of the highest filled and the lowest empty state are means over any states that are degenerate with them. Those within 0.3 eV can differ, since a flatter band nearby can outweigh that state.", "The rest of the states lies in shells that aren't named, such as most elements' outer s, or in no orbital, as between the atoms. Most metals' empty p shells aren't projected on, so their neighbours' counts and shares take in part of that weight.", "The empty d shell of Sr is projected on for the shares, and not for the counts.", "The empty d shell of Cs isn't projected on, so the other atoms' shares take in part of that weight.", "The d shell of Sr is wide enough to take in part of the neighbours' states, so its weight in the filled states can be too high.", "These states are calculated without spin–orbit coupling, which would split Cs 5p and I 5p.", "The remaining notes are on the crystal's structure and ground state.", "In our tests on five chlorides and bromides, the gap in r²SCAN with a U was up to 1.5 eV too narrow.", "With spin–orbit coupling a gap in r²SCAN+U+rVV10 is usually too narrow, so it needn't be nearer the real one than the gap without.", "r²SCAN+U+rVV10 can choose the wrong magnetic order, or give one to a crystal that really has none.", "With a U, an order of the d orbitals can distort a crystal far more than it really does."], "caution": "The crystal's structure or ground state is in some doubt; see the notes after the results.", "structure": {"cell": {"a": 7.775, "b": 13.982, "c": 8.02, "beta": 90.87}, "sites": [["Cs", "2a", 0, 0, 0], ["Sr", "2b", 0, 0.3395, 0.5], ["V", "2b", 0, 0.6675, 0.5], ["I", "4c", 0.1232, 0.524, 0.2872], ["I", "4c", 0.1455, 0.8042, 0.2893], ["I", "4c", 0.2039, 0.1734, 0.2986]], "relaxed_in": "r²SCAN+U+rVV10 (U = 1 eV on V)", "starting_structure": "a calculated one from the Alexandria database"}, "values": {"filled_shells": {"Cs 5p": {"electrons_per_atom": 6.0, "centre_eV": -7.3, "lower_mark_eV": -7.3, "upper_mark_eV": -7.3}, "V 3d": {"electrons_per_atom": 3.5, "centre_eV": -1.52, "lower_mark_eV": -2.6, "upper_mark_eV": -0.3}, "I 5p": {"electrons_per_atom": 5.5, "centre_eV": -1.2, "lower_mark_eV": -2.4, "upper_mark_eV": -0.2}}, "shares_within_0.3_eV_of_the_valence_band_top_percent": {"I 5p": 92, "V 3d": 6, "Sr 4d": 2, "the rest": 1}, "shares_within_0.3_eV_of_the_conduction_band_bottom_percent": {"V 3d": 85, "I 5p": 13, "Sr 4d": 1, "the rest": 1}, "shares_of_the_highest_filled_state_percent": {"I 5p": 88, "V 3d": 11, "the rest": 1}, "shares_of_the_lowest_empty_state_percent": {"V 3d": 88, "I 5p": 9, "Sr 4d": 1, "the rest": 2}, "other_spins_edge_below_the_valence_band_top_eV": 0.1, "other_spins_edge_above_the_conduction_band_bottom_eV": 1.3, "top_and_bottom_have_opposite_spins": false}, "ground_state": {"method": "r²SCAN+U+rVV10", "program": "our DFT code", "energy_above_hull_meV_per_atom": 94, "magnetic_order": "ferromagnetic", "kind_of_order_is_decided_in_this_method": false}, "notes_on_the_results": {"notes": ["The highest energy at which Cs 5p holds most of the states is −7.24 eV, and the next band begins 3.90 eV above that.", "The remaining notes are on the crystal's structure and ground state.", "The crystal's relaxation began in space group P312 with 9 atoms in the primitive cell, and didn't keep that symmetry.", "The magnetic order is undecided, since the lowest states are too close to rank with confidence. The spins lie 7.8 Å or more apart and hardly couple, so they would be paramagnetic at all but the lowest temperatures.", "The gap depends on the order: in r²SCAN+U+rVV10 and on the same k-points, another state, with opposed spins and no net moment, has a gap that is 0.10 eV wider.", "The electrons with a U may settle in several states, and this is the lowest that a search found in this cell."]}, "run_times": {"this_property": ["Our DFT code, r²SCAN+U+rVV10 single point with density of states, 2 runs (9 atoms, 48 k-points, 448-point k-mesh for the density of states, spin-polarised): 3.4 min each on 16 vCPUs (Intel Xeon).", "Of these, the runs added for the analysis of the shells (methods run: r²SCAN+U+rVV10) used 55 vCPU-minutes.", "Of these, the runs added for the analysis of the band edges (methods run: r²SCAN+U+rVV10) used 55 vCPU-minutes.", "A calculation may also rest on runs that weren't added for it."]}}